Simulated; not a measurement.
{"material": "amorphous Y₀.₇Pr₀.₃O₁.₅ on monolayer MoS₂", "family": "amorphous insulators on monolayer channels", "design": {"channel": "MoS2", "host": "Y", "guest": "Pr", "share": 0.3, "nitrogen": 0}, "what": "one periodic stack of amorphous Y₀.₇Pr₀.₃O₁.₅ and monolayer MoS₂, with two interfaces", "formula": "Mo12Pr12Y28H8O64S24", "method": "A stack is periodic, with one perfect trigonal prismatic sheet of 12 formula units between the two faces of a film of the insulator. The film was melted and quenched alone by the learned potential PET-MAD, with every mass set to 25 u, and four hydrogens on each face, which extra anions balance (two H₂O in an oxide). Restraints kept it within 21 Å, the anions apart, and each hydrogen on an anion near its face. That potential, with D3's dispersion, laid the sheet on the film and set the stack's height. Then r²SCAN+rVV10 relaxed its atoms for up to about eight steps at Γ, and r²SCAN at one other k-point lined up the sheet and the film's middle by the potentials at their atoms. The insulator's edges are medians over 6 cells of the glass alone, which PET-MAD quenched and r²SCAN relaxed. They are from PBE0 with 1/ε∞ of exact exchange, in one snapshot of PET-MAD's zero-point and 300 K vibrations. The sheet is cut from the 2H crystal, as r²SCAN+rVV10 relaxes that. Its edges are the free sheet's in HSE06, each moved as spin–orbit coupling moves r²SCAN's. The code is our DFT code, but for the crystal, the spin–orbit shifts and the glass's ε∞, which are VASP's.", "check_against_measurements": {"summary": "This method failed its check, against 20 barriers for holes by photoemission on MoS₂ and WS₂ of one or more layers. A change of insulator was 1.31 eV off (root mean square), where 0.5 was allowed and predicting no change gives 1.28. The values were 1.0 eV off, and the worst, one each of TiO₂ and ZnO, 2.5 eV. Three changes of channel on silica were 0.95 eV off, against 0.57. Six conduction edges by internal photoemission were from 0.4 eV too low to 1.4 eV too high. These figures are from before hydrogen was tethered to the anions in the melt. The channel's gap, which the barrier for electrons subtracts, is unchecked, as are the density, the permittivity and the bonds.", "properties": {}}, "known_limit": "Where our DFT code holds a lanthanide's 4f shell in the core, it uses pslibrary's PAW files with an added f projector. That projector was set by agreement with VASP, so a repeat in VASP isn't wholly independent.", "caveats": ["The barriers rest on the dipoles of the film's faces, which the potential and the assumed amount of hydrogen set, and the standard errors leave that out. The potential feels no long-range field, and nothing keeps a film unpolarised. So a stack's barriers are for the film's middle, between faces whose own can differ by 2 eV. An insulator that is grown on a sheet may meet it quite differently, and its screening of the sheet's gap isn't included.", "A stack has a gap if r²SCAN gives it over 0.3 eV at its one k-point. The others are averaged in, and the mean is unsound if they are the majority.", "The learned potential treated Pr as La. DFT has Pr with its 4f shell in the core, so the edges leave out any 4f levels.", "By our own rule, a cell is partly crystallised if its cations' strongest Bragg peak is over half a perfect crystal's. Glassy ones have 0.15 to 0.4 of it, and some lie between.", "The hybrid's gaps of these glasses can miss those of real films by about 2 eV either way. Silica's is 9.9 eV against a measured 8.9 (Afanas'ev and Stesmans, 2000).", "The quick quench leaves defects in some films, such as molecules of water, or silicon with under four anions."], "caution": "Some of these results are doubtful; see the notes after them.", "this_stack": {"electron_barrier_ev": 3.751, "hole_barrier_ev": -0.395, "r2scan_gap_at_one_k_point_ev": 0.65}, "mean_of_all_stacks": {"electron_barrier_ev": 3.419, "hole_barrier_ev": -0.062, "percent_with_a_gap": 100.0}, "partly_crystallised": false, "strongest_bragg_peak_of_the_cations": 0.434, "closest_pair_across_without_hydrogen": {"atoms": "S–O", "angstrom": 2.76}, "hydrogens_on_no_anion": 0, "oxygens_with_two_or_more_hydrogens": 0, "quench_ps": 15.3, "structure_from_learned_potential": {"lattice_angstrom": [[11.0, 0.0, 0.0], [-5.5, 9.526, 0.0], [0.0, 0.0, 24.846]], "sites_fractional": [["Mo", 0.1726, 0.6441, 0.0678], ["S", 0.8381, 0.3089, 0.0047], ["S", 0.8397, 0.3096, 0.1305], ["Mo", 0.3392, 0.9757, 0.0685], ["S", 0.0055, 0.6434, 0.0059], ["S", 0.0066, 0.6421, 0.1312], ["Mo", 0.1711, 0.1397, 0.0683], ["S", 0.8409, 0.81, 0.0068], ["S", 0.8397, 0.8099, 0.1316], ["Mo", 0.3428, 0.4781, 0.0678], ["S", 0.0056, 0.141, 0.0054], ["S", 0.0069, 0.1443, 0.1313], ["Mo", 0.5065, 0.8094, 0.0686], ["S", 0.1725, 0.4755, 0.0057], ["S", 0.173, 0.4746, 0.1277], ["Mo", 0.5101, 0.3095, 0.0685], ["S", 0.1717, 0.9737, 0.006], ["S", 0.1729, 0.976, 0.1315], ["Mo", 0.6734, 0.643, 0.0688], ["S", 0.3425, 0.3091, 0.0077], ["S", 0.3398, 0.3086, 0.1291], ["Mo", 0.84, 0.976, 0.069], ["S", 0.5076, 0.6439, 0.0053], ["S", 0.5066, 0.6435, 0.1312], ["Mo", 0.6731, 0.143, 0.0682], ["S", 0.3398, 0.8099, 0.0058], ["S", 0.3388, 0.8087, 0.1312], ["Mo", 0.8397, 0.4758, 0.0683], ["S", 0.5062, 0.1419, 0.0054], ["S", 0.5069, 0.1426, 0.131], ["Mo", 0.0064, 0.8091, 0.0692], ["S", 0.6742, 0.4771, 0.0059], ["S", 0.674, 0.4765, 0.1314], ["Mo", 0.0031, 0.3067, 0.0675], ["S", 0.6743, 0.9763, 0.0066], ["S", 0.673, 0.9767, 0.1309], ["O", 0.8509, 0.4516, 0.6518], ["Y", 0.0342, 0.4168, 0.6467], ["Y", 0.2904, 0.2055, 0.4007], ["O", 0.7224, 0.5824, 0.6024], ["Pr", 0.7384, 0.7506, 0.6725], ["Y", 0.457, 0.127, 0.7266], ["Y", 0.7954, 0.4527, 0.7392], ["O", 0.6893, 0.0347, 0.3714], ["Y", 0.7963, 0.1026, 0.7192], ["Y", 0.6251, 0.0282, 0.5972], ["O", 0.5295, 0.726, 0.4074], ["O", 0.0225, 0.6984, 0.3459], ["O", 0.6864, 0.7659, 0.8824], ["O", 0.6763, 0.6176, 0.3391], ["Y", 0.8971, 0.2835, 0.5279], ["Y", 0.55, 0.4063, 0.3128], ["O", 0.0281, 0.8366, 0.454], ["O", 0.1139, 0.0591, 0.5599], ["O", 0.2146, 0.5556, 0.8707], ["Y", 0.2619, 0.2803, 0.5288], ["O", 0.4466, 0.02, 0.8034], ["Y", 0.135, 0.1593, 0.7549], ["Y", 0.2628, 0.669, 0.5511], ["O", 0.6186, 0.9276, 0.6743], ["O", 0.1555, 0.3172, 0.6057], ["O", 0.3381, 0.1527, 0.4823], ["O", 0.8921, 0.3363, 0.4437], ["O", 0.2209, 0.6262, 0.6409], ["O", 0.0355, 0.8164, 0.6507], ["Y", 0.2781, 0.0316, 0.8451], ["O", 0.0884, 0.9284, 0.795], ["O", 0.3624, 0.3973, 0.3509], ["Y", 0.153, 0.4633, 0.7817], ["O", 0.4105, 0.4877, 0.8545], ["Y", 0.3481, 0.3844, 0.6567], ["O", 0.1585, 0.4939, 0.3531], ["Pr", 0.6498, 0.8273, 0.3271], ["Y", 0.016, 0.8955, 0.36], ["O", 0.2978, 0.4009, 0.7399], ["Y", 0.4913, 0.4427, 0.784], ["Pr", 0.9253, 0.1634, 0.3999], ["O", 0.6033, 0.6847, 0.7748], ["O", 0.5219, 0.2676, 0.3815], ["O", 0.6891, 0.2415, 0.5491], ["Pr", 0.3136, 0.5265, 0.4271], ["Y", 0.9218, 0.9321, 0.5051], ["O", 0.564, 0.2127, 0.2823], ["O", 0.7844, 0.5313, 0.4675], ["O", 0.3343, 0.6783, 0.772], ["Y", 0.0831, 0.7742, 0.7315], ["O", 0.6713, 0.3987, 0.8226], ["O", 0.3213, 0.5181, 0.523], ["O", 0.9136, 0.9843, 0.7145], ["Pr", 0.1911, 0.3434, 0.2904], ["O", 0.3452, 0.1974, 0.7855], ["Y", 0.4964, 0.0541, 0.3553], ["O", 0.4902, 0.6211, 0.6497], ["O", 0.4321, 0.8492, 0.3127], ["Pr", 0.8255, 0.8432, 0.805], ["O", 0.2585, 0.9919, 0.3767], ["O", 0.504, 0.8393, 0.5456], ["O", 0.8457, 0.6756, 0.7423], ["O", 0.4111, 0.4096, 0.2471], ["O", 0.6899, 0.2144, 0.7503], ["O", 0.088, 0.255, 0.8244], ["O", 0.4941, 0.1128, 0.6335], ["Y", 0.4669, 0.7076, 0.8421], ["O", 0.1002, 0.1401, 0.3468], ["Y", 0.4013, 0.7515, 0.693], ["O", 0.1343, 0.5024, 0.2447], ["Pr", 0.9906, 0.5773, 0.4274], ["Y", 0.2494, 0.9862, 0.6205], ["O", 0.8559, 0.1748, 0.6178], ["Y", 0.6839, 0.6378, 0.427], ["Pr", 0.5548, 0.6191, 0.5552], ["O", 0.7409, 0.0071, 0.8001], ["O", 0.2224, 0.1423, 0.6733], ["Y", 0.6121, 0.9107, 0.461], ["Pr", 0.2182, 0.3252, 0.8994], ["O", 0.0185, 0.2824, 0.7159], ["Y", 0.6299, 0.3471, 0.6176], ["O", 0.0228, 0.549, 0.7496], ["O", 0.026, 0.5003, 0.556], ["O", 0.2642, 0.1523, 0.9047], ["Pr", 0.949, 0.6577, 0.5827], ["Y", 0.6452, 0.1118, 0.8349], ["Pr", 0.2025, 0.695, 0.3032], ["O", 0.3018, 0.9037, 0.6981], ["O", 0.5128, 0.9177, 0.8883], ["O", 0.883, 0.9002, 0.2861], ["Y", 0.0063, 0.086, 0.6292], ["O", 0.4923, 0.4579, 0.463], ["O", 0.8422, 0.9037, 0.4005], ["O", 0.7056, 0.7712, 0.4946], ["O", 0.8326, 0.0731, 0.4911], ["O", 0.2066, 0.839, 0.5544], ["O", 0.1505, 0.2644, 0.452], ["O", 0.2257, 0.6919, 0.4599], ["Pr", 0.589, 0.293, 0.4716], ["O", 0.4494, 0.3572, 0.5827], ["Y", 0.2614, 0.9221, 0.468], ["O", 0.5593, 0.3719, 0.7025], ["O", 0.4928, 0.021, 0.4463], ["O", 0.8335, 0.8861, 0.5936], ["H", 0.1284, 0.5023, 0.206], ["H", 0.8915, 0.8762, 0.2496], ["H", 0.4202, 0.3995, 0.209], ["H", 0.5709, 0.1885, 0.2457], ["H", 0.5458, 0.9132, 0.9238], ["H", 0.7038, 0.7684, 0.9203], ["H", 0.164, 0.5949, 0.8881], ["H", 0.7005, 0.4565, 0.8544]]}, "structure_after_r2scan": {"lattice_angstrom": [[11.0, 0.0, 0.0], [-5.5, 9.526, 0.0], [0.0, 0.0, 24.846]], "sites_fractional": [["Mo", 0.2013, 0.6117, 0.0663], ["S", 0.8678, 0.2769, 0.0031], ["S", 0.8674, 0.2774, 0.1291], ["Mo", 0.3676, 0.9443, 0.0656], ["S", 0.0352, 0.6113, 0.0029], ["S", 0.0339, 0.6114, 0.1287], ["Mo", 0.2014, 0.1106, 0.0658], ["S", 0.868, 0.7779, 0.0029], ["S", 0.8682, 0.7776, 0.1288], ["Mo", 0.37, 0.4445, 0.0669], ["S", 0.0352, 0.1108, 0.0029], ["S", 0.0347, 0.11, 0.1293], ["Mo", 0.5344, 0.7776, 0.066], ["S", 0.2012, 0.4435, 0.0047], ["S", 0.2014, 0.4427, 0.1287], ["Mo", 0.5356, 0.2777, 0.0659], ["S", 0.2013, 0.9451, 0.0025], ["S", 0.2015, 0.9441, 0.1287], ["Mo", 0.7015, 0.6112, 0.0659], ["S", 0.3689, 0.2779, 0.0036], ["S", 0.3688, 0.276, 0.1284], ["Mo", 0.8682, 0.9443, 0.0661], ["S", 0.5344, 0.6108, 0.0031], ["S", 0.5359, 0.612, 0.1293], ["Mo", 0.701, 0.1105, 0.0661], ["S", 0.3674, 0.7772, 0.0029], ["S", 0.3681, 0.7786, 0.1289], ["Mo", 0.8683, 0.4443, 0.0659], ["S", 0.535, 0.1109, 0.0026], ["S", 0.5343, 0.1104, 0.1287], ["Mo", 0.0351, 0.778, 0.0658], ["S", 0.7019, 0.4447, 0.0028], ["S", 0.7017, 0.4445, 0.1288], ["Mo", 0.0333, 0.2756, 0.0665], ["S", 0.7016, 0.9442, 0.0034], ["S", 0.7014, 0.944, 0.1291], ["O", 0.8104, 0.4277, 0.6601], ["Y", 0.0085, 0.4377, 0.6526], ["Y", 0.2849, 0.2227, 0.4003], ["O", 0.7168, 0.5848, 0.5948], ["Pr", 0.7545, 0.7456, 0.6677], ["Y", 0.4478, 0.1299, 0.7276], ["Y", 0.7758, 0.4452, 0.745], ["O", 0.6889, 0.0574, 0.3742], ["Y", 0.7777, 0.1064, 0.7155], ["Y", 0.5888, 0.0402, 0.5993], ["O", 0.5234, 0.745, 0.4087], ["O", 0.0153, 0.7184, 0.3485], ["O", 0.6816, 0.7847, 0.8834], ["O", 0.6668, 0.638, 0.3378], ["Y", 0.89, 0.2984, 0.5367], ["Y", 0.542, 0.4244, 0.3137], ["O", 0.0158, 0.8215, 0.4716], ["O", 0.1018, 0.067, 0.5582], ["O", 0.2183, 0.558, 0.8769], ["Y", 0.2462, 0.2888, 0.5282], ["O", 0.4317, 0.0281, 0.8089], ["Y", 0.1167, 0.1662, 0.7491], ["Y", 0.2532, 0.6798, 0.5567], ["O", 0.5776, 0.9489, 0.6782], ["O", 0.0994, 0.3172, 0.5929], ["O", 0.3284, 0.1683, 0.4818], ["O", 0.9038, 0.3612, 0.4523], ["O", 0.2374, 0.5991, 0.6462], ["O", 0.0068, 0.7995, 0.6488], ["Y", 0.2574, 0.04, 0.8392], ["O", 0.0647, 0.9383, 0.7914], ["O", 0.3609, 0.423, 0.3534], ["Y", 0.1391, 0.4728, 0.7805], ["O", 0.4311, 0.5059, 0.8524], ["Y", 0.2979, 0.414, 0.6476], ["O", 0.1434, 0.5074, 0.358], ["Pr", 0.6433, 0.8516, 0.3306], ["Y", 0.0086, 0.9174, 0.3535], ["O", 0.2907, 0.4322, 0.7353], ["Y", 0.4786, 0.4656, 0.7713], ["Pr", 0.9248, 0.1892, 0.4054], ["O", 0.574, 0.7099, 0.7668], ["O", 0.5164, 0.2875, 0.3825], ["O", 0.6724, 0.2549, 0.5518], ["Pr", 0.3076, 0.5444, 0.4319], ["Y", 0.9133, 0.9469, 0.5022], ["O", 0.555, 0.2299, 0.2835], ["O", 0.7748, 0.5435, 0.4674], ["O", 0.3084, 0.6919, 0.7786], ["Y", 0.0646, 0.7741, 0.7305], ["O", 0.6919, 0.3643, 0.8357], ["O", 0.309, 0.5296, 0.5272], ["O", 0.8917, 0.9825, 0.7097], ["Pr", 0.1882, 0.3696, 0.2947], ["O", 0.3287, 0.213, 0.7836], ["Y", 0.4947, 0.0748, 0.3585], ["O", 0.5056, 0.6291, 0.6522], ["O", 0.4351, 0.8742, 0.3145], ["Pr", 0.8109, 0.8563, 0.8006], ["O", 0.2459, 0.0057, 0.3791], ["O", 0.4947, 0.8462, 0.5475], ["O", 0.8209, 0.6697, 0.749], ["O", 0.3918, 0.4023, 0.2468], ["O", 0.6726, 0.2107, 0.751], ["O", 0.0955, 0.2743, 0.823], ["O", 0.4627, 0.128, 0.6342], ["Y", 0.4536, 0.7191, 0.843], ["O", 0.0922, 0.1604, 0.3436], ["Y", 0.419, 0.7392, 0.7026], ["O", 0.1664, 0.551, 0.2443], ["Pr", 0.9879, 0.595, 0.4297], ["Y", 0.226, 0.9993, 0.6239], ["O", 0.8165, 0.1631, 0.6203], ["Y", 0.6731, 0.6484, 0.4271], ["Pr", 0.5471, 0.6325, 0.5555], ["O", 0.7517, 0.0309, 0.8003], ["O", 0.1923, 0.1677, 0.6672], ["Y", 0.6039, 0.9261, 0.4654], ["Pr", 0.2379, 0.338, 0.892], ["O", 0.0093, 0.2874, 0.7128], ["Y", 0.6076, 0.3614, 0.6213], ["O", 0.01, 0.5478, 0.7412], ["O", 0.0127, 0.5285, 0.564], ["O", 0.2474, 0.1403, 0.9088], ["Pr", 0.9398, 0.6927, 0.5624], ["Y", 0.64, 0.1254, 0.8347], ["Pr", 0.2026, 0.7123, 0.3127], ["O", 0.2715, 0.9222, 0.7013], ["O", 0.5368, 0.9296, 0.8913], ["O", 0.8694, 0.9075, 0.2831], ["Y", 0.9806, 0.0946, 0.6244], ["O", 0.4851, 0.4756, 0.4663], ["O", 0.8568, 0.928, 0.4047], ["O", 0.6968, 0.7852, 0.4925], ["O", 0.8271, 0.0931, 0.4923], ["O", 0.2185, 0.8626, 0.5589], ["O", 0.1521, 0.2851, 0.4493], ["O", 0.2214, 0.7061, 0.4627], ["Pr", 0.5792, 0.3095, 0.475], ["O", 0.4234, 0.3763, 0.5862], ["Y", 0.2564, 0.9381, 0.4724], ["O", 0.5581, 0.3773, 0.7095], ["O", 0.4871, 0.0393, 0.4487], ["O", 0.8311, 0.8828, 0.5885], ["H", 0.1938, 0.5711, 0.2073], ["H", 0.8436, 0.8297, 0.259], ["H", 0.3915, 0.3632, 0.2121], ["H", 0.5595, 0.2007, 0.2474], ["H", 0.6099, 0.9217, 0.9097], ["H", 0.6736, 0.7031, 0.9012], ["H", 0.1666, 0.5952, 0.8951], ["H", 0.6941, 0.4166, 0.8671]]}, "definitions": "The barrier for holes is the channel's valence edge less the insulator's, and that for electrons is the insulator's conduction edge less the channel's. By our own rule, the glass's valence edge passes over one filled level for every 20 anions, which in oxides usually puts it 0.2 to 0.7 eV under the highest, and with nitrogen can put it further. Its conduction edge passes over up to as many empty levels that are spread over fewer than ten atoms.", "notes_on_the_results": {"caveats": ["Half or more of this design's stacks partly crystallised, so its mean barriers aren't those of a wholly amorphous insulator."]}, "run_times": ["r²SCAN and HSE06 on the channel in our DFT code, 2 runs (3 to 12 atoms): 8 to 30 s each on 16 vCPUs (AMD EPYC, Intel Xeon).", "melt, quench and vibrations of the glass with PET-MAD, 6 runs (100 atoms): 1,886 to 2,289 s each on 4 vCPUs (AMD EPYC).", "r²SCAN relaxation of the glass in our DFT code, 6 runs (100 atoms): 121 to 597 s each on 16 vCPUs (AMD EPYC, Intel Xeon).", "levels of the glass in our DFT code, once with HSE06 and twice with dielectric-dependent PBE0, 6 runs (100 atoms): 239 to 420 s each on 16 vCPUs (AMD EPYC, Intel Xeon).", "melt and quench of the film with PET-MAD, 16 runs (112 atoms): 1,310 to 2,266 s each on 4 vCPUs (AMD EPYC).", "relaxation of the sheet on the film with PET-MAD and D3, 16 runs (148 atoms): 244 to 1,147 s each on 4 vCPUs (AMD EPYC, Intel Xeon).", "r²SCAN+rVV10 relaxation of the stack in our DFT code, 16 runs (148 atoms): 97 to 391 s each on 16 vCPUs (AMD EPYC, Intel Xeon)."]}